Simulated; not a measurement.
{"formula": "Pb4ScSb3O13", "space_group": "R3m", "property": "elastic stiffness", "method": {"name": "r²SCAN, from the stresses under strains of about 1% with the atoms relaxed, at 0 K", "program": "dft", "known_error": "In our tests of r²SCAN on semiconductors and insulators without moments, the bulk modulus was typically 6% from the measured one (167 crystals), and the shear modulus 4%, mostly too high (57)."}, "notes": ["The constants are the independent ones, in Voigt's notation, with x along a and y in the plane of a and b.", "The first three moduli are a polycrystal's, as Hill's means of Reuss's and Voigt's bounds, and they give the sound speeds and the Debye temperature. The hydrostatic bulk modulus is a single crystal's, in the limit of zero pressure. The minimum conductivity is Cahill's estimate of what vibrations alone would carry in the same solid fully disordered, at high temperature, and isn't the crystal's.", "An elastically stable crystal can still have unstable vibrations.", "The values leave out spin–orbit coupling.", "The remaining notes are on the crystal's structure and ground state.", "The gap in r²SCAN is typically 20 to 30% too narrow, by our tests.", "With spin–orbit coupling a gap in r²SCAN is usually too narrow, so it needn't be nearer the real one than the gap without."], "structure": {"cell": {"a": 7.489, "c": 18.316}, "sites": [["Pb", "3a", 0, 0, 0], ["Pb", "9b", 0.166, 0.834, 0.8361], ["Sc", "3a", 0, 0, 0.5021], ["Sb", "9b", 0.1662, 0.8338, 0.336], ["O", "3a", 0, 0, 0.1246], ["O", "9b", 0.1317, 0.8683, 0.6902], ["O", "9b", 0.1353, 0.8647, 0.4398], ["O", "9b", 0.1951, 0.8049, 0.2313], ["O", "9b", 0.2026, 0.7974, 0.9828]], "relaxed_in": "r²SCAN", "starting_structure": "a calculated one from the Materials Project"}, "values": {"bulk_modulus_GPa": 140, "shear_modulus_GPa": 76.5, "young_modulus_GPa": 194, "poisson_ratio": 0.27, "elastically_stable": true, "elastic_constants_GPa": {"C11": 253, "C12": 93.6, "C13": 81.6, "C33": 245, "C44": 71.5, "C14": 12.2}, "density_g_per_cm3": 8.1, "hydrostatic_bulk_modulus_GPa": 140, "bulk_modulus_bounds_GPa": [140, 141], "shear_modulus_bounds_GPa": [75.5, 77.5], "universal_anisotropy_index": 0.14, "bulk_over_shear_modulus": 1.84, "young_moduli_along_x_y_z_GPa": [203, 203, 207], "linear_compressibilities_along_x_y_z_per_TPa": [2.28, 2.28, 2.56], "longitudinal_sound_speed_km_per_s": 5.47, "transverse_sound_speed_km_per_s": 3.07, "mean_sound_speed_km_per_s": 3.42, "debye_temperature_K": 421, "minimum_lattice_thermal_conductivity_W_per_m_K": 1.1}, "ground_state": {"method": "r²SCAN", "program": "dft", "energy_above_hull_meV_per_atom": 0, "magnetic_order": "none"}, "run_times": {"this_property": ["r²SCAN relaxation in a fixed cell for the elastic constants, 5 runs (21 atoms, 4×4×4 k-mesh): from 21 s (1 step) to 37 s (5 steps) on 16 vCPUs, summing to 2.5 min."]}}